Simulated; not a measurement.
{"fragment": "cyclo[CH(O)CH2CH2CHCHCH]", "formula": "C6H8O", "face": "Mo(110)", "about": "Part of a network of reactions for the thermal atomic layer deposition of Mo on itself. The slab was cut from the crystal at rev-vdW-DF2's lattice (a = 3.149 Å), and is 6.7 Å thick, with its lowest 50% of atoms held. In rev-vdW-DF2's tests of this slab with Cl, CO and an adatom, a finer k-mesh than the energies' moved an energy of adsorption by up to 0.03 eV (1.5%), a wider cell (where the site was the same) by 0.02 eV (0.8%), and more held layers by 0.02 eV (0.9%), where the percentages are of those energies' mean size. ", "method": "Plane-wave PAW DFT. rev-vdW-DF2 made the structures and vibrations, from starts that learned potentials proposed, and r²SCAN+rVV10, optB88-vdW and RPBE are single points on those structures. optB88-vdW is close kin to rev-vdW-DF2, so their agreement shows little, and RPBE has no dispersion, so it binds large fragments too weakly. A star marks what is adsorbed. Each fragment is alone in its cell on a clean face, where a film that grows is crowded and rough. Energies are electronic, with no zero-point energy unless they say so. The slab is Mo64, with its lowest 32 atoms held, in a cell of 1.12 nm² by 25 Å, with a dipole correction. Its k-mesh is 2×2 shifted for structures and 3×3 for energies, which are extrapolated from a Gaussian smearing of 0.2 eV. Each energy had a search for lower electronic states. rev-vdW-DF2's also tested for a magnet, and the other methods have spin only where it found one. Free molecules and solids were relaxed in rev-vdW-DF2 too, in cells and meshes of their own, and each method has one cutoff for them and the slab. Atoms count as bonded within 1.22 times the sum of their covalent radii plus 0.1 Å, and hollows of different stacking aren't told apart. Wavenumbers are with the slab held still, so by the reduced mass the stretch of a bond to one of its atoms is too low, by up to about half where that atom is much the lighter.", "search": "The learned potential PET-MAD relaxed 112 starts, which were made by docking it at random sites. It then tried 96 changes to the lowest. Another learned potential relaxed 144 more starts. DFT relaxed 5 of the proposed structures.", "known_errors": ["Against 9 binding energies of H, O and small molecules on Ru, Rh and Ir, derived from measurements, the mean absolute error was 0.33 eV (29% of the mean size) in rev-vdW-DF2, 0.49 (43%) in r²SCAN+rVV10, 0.33 (29%) in optB88-vdW and 0.29 (25%) in RPBE. In rev-vdW-DF2, all of them were too strong. RPBE's error is mostly that of NH₃ and two alkanes, which it binds too weakly or not at all. In rev-vdW-DF2, 7 differences between them of over 0.2 eV (0.61 on average) were 25% off, and 100% had the right sign. So rev-vdW-DF2 missed our pass mark (0.2 eV and 25%, with differences under 50% off and 85% right in sign). Trends between faces are barely tested. No measured case had a halogen, a precursor or a large ligand, or was on Mo or a compound.", "A random 75 early fragments were searched again, about three times as hard and from another seed. In rev-vdW-DF2 that found a state over 0.1 eV lower (3% of a mean formation energy) in 6 of them, by at most 0.8 eV. The larger ones among them had had about 50 to 65 starts on PET-MAD, where later ones have 112."], "first_starts_that_became_something_else_on_PET-MAD": {"cyclo[C(O)CH2CH2CHCHCH]* + H*": 18, "cyclo[CCHCH(O)CH2CH2CH]* + H*": 7, "[CH]1[CH][CH]2[O][CH]2[CH2][CH2]1*": 4, "cyclo[CCH(O)CH2CH2CHCH]* + H*": 3, "others": 3}, "formation_energy_eV": {"reaction": "H2O(g) + 6 CH4(g) → cyclo[CH(O)CH2CH2CHCHCH]* + 9 H2(g)", "rev-vdW-DF2": 3.37, "r²SCAN+rVV10": 3.86, "optB88-vdW": 3.46, "RPBE": 6.17, "range": "2.80 eV, 66% of their mean size (0.49 eV without RPBE)", "signs": "agree"}, "in_rev-vdW-DF2": {"bonded": "O to 2 Mo; C to 2 Mo (×2); C to 3 Mo", "bonds_to_the_slab_Å": {"O1–Mo(s)": [2.1, 2.18], "C4–Mo(s)": [2.24, 2.52], "C6–Mo(s)": [2.16, 2.49], "C8–Mo(s)": [2.42, 2.51, 2.56]}, "own_bonds_Å": {"O1–C2": 1.45, "C2–C4": 1.52, "C4–C6": 1.47, "C6–C8": 1.48, "C8–C10": 1.53, "C2–C13": 1.54, "C10–C13": 1.55}, "bader_charge_e": -1.5, "bader_charges_e": {"O1": -1.09, "C2": 0.47, "C4": -0.3, "C6": -0.29, "C8": -0.34, "C10": 0.01, "C13": 0.04}, "work_function_eV": {"clean": 4.84, "with_it": 3.95}, "d_band_centre_of_the_bonded_atoms_when_clean_eV": -0.21, "largest_move_of_a_slab_atom_Å": 0.11, "wavenumbers_cm-1": "90 126 184 205 220 303 329 345 421 478 510 535 588 702 752 802 822 824 861 892 934 976 1000 1020 1080 1105 1142 1191 1198 1249 1267 1285 1297 1310 1323 1407 1441 2485 2624 2692 2712 2898 2930 2943 2983", "poses_and_their_eV_above_it_on_the_structures_mesh": [["O to 2 Mo; C to 2 Mo (×2); C to 3 Mo", 0.0], ["O to 2 Mo; C to 2 Mo (×2); C to 3 Mo; H to 1 Mo", 0.1], ["O to 3 Mo; C to 2 Mo (×2); C to 1 Mo", 0.23], ["O to 3 Mo; C to 1 Mo (×3); C to 2 Mo; H to 1 Mo (×2)", 0.25], ["O to 2 Mo; C to 2 Mo; C to 1 Mo (×2); C to 3 Mo; H to 1 Mo", 0.29]], "structure_Å": "O1 0.00 0.00 1.70; C2 -1.08 -0.25 2.63; H3 -1.00 0.57 3.37; C4 -2.45 -0.16 1.95; H5 -3.03 0.77 2.21; C6 -3.29 -1.35 1.87; H7 -4.37 -1.28 2.19; C8 -2.65 -2.69 1.89; H9 -3.43 -3.47 2.10; C10 -1.40 -2.89 2.74; H11 -1.59 -3.64 3.53; H12 -0.53 -3.34 2.16; C13 -0.91 -1.57 3.39; H14 -1.48 -1.45 4.33; H15 0.15 -1.67 3.68; Mo(s) -0.33 1.41 0.07; Mo(s) 0.63 -1.17 0.07; Mo(s) -3.09 1.37 0.04; Mo(s) -2.25 -1.23 -0.01; Mo(s) -4.95 -1.13 0.03; Mo(s) -3.95 -3.79 -0.01; Mo(s) -1.22 -3.72 0.10"}, "run_times": ["a search for a fragment's poses with the learned potential PET-MAD (79 atoms): 804 s on 16 vCPUs (AMD EPYC).", "relaxations with a learned potential, and not DFT (79 atoms): 27 s on one shared H100.", "rev-vdW-DF2 relaxation of a slab, 6 runs (64 to 79 atoms): 29 to 176 s each on 16 vCPUs (AMD EPYC).", "rev-vdW-DF2 single point on a slab, with a search for lower electronic states, 3 runs (64 to 79 atoms): 20 to 484 s each on 16 vCPUs (AMD EPYC).", "r²SCAN+rVV10 single point on a slab, with a search for lower electronic states, 2 runs (64 to 79 atoms): 166 to 225 s each on 16 vCPUs (AMD EPYC).", "optB88-vdW single point on a slab, with a search for lower electronic states, 2 runs (64 to 79 atoms): 41 to 90 s each on 16 vCPUs (AMD EPYC).", "RPBE single point on a slab, with a search for lower electronic states, 2 runs (64 to 79 atoms): 45 to 71 s each on 16 vCPUs (AMD EPYC).", "rev-vdW-DF2 force constants of an adsorbate by finite differences in the DFT code, 3 runs (79 atoms): 599 to 713 s each on 16 vCPUs (AMD EPYC)."]}